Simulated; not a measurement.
{"formula": "HgCd3O4", "space_group": "Pmn2_1", "property": "optical response and colour of a metal", "method": {"name": "r²SCAN", "program": "dft", "known_error": "In our tests on 21 metals, its reflectance near 633 nm missed the measured one by 4 percentage points in the median, but by 19 to 28 in copper, TiN and AuAl₂, and in an earlier test by 38 in VN."}, "notes": ["The spectrum is that of independent particles, without local fields or spin–orbit coupling. The free electrons' damping isn't calculated, but taken as 0.1 eV. The transitions between bands are smeared by 0.1 eV, and their lifetimes, which would smooth peaks and dips, are left out.", "A reflectance is a flat surface's at normal incidence, and the colour is that of its mirror reflection in daylight. They and ε are means over polarisations. The film is free-standing and has that mean ε, and the sunlight is AM1.5G. The sphere is far smaller than the wavelength, and a value for a range is a mean over photon energy."], "caution": "Some of these results are doubtful; see the notes after them.", "structure": {"cell": {"a": 7.36, "b": 6.37, "c": 5.66}, "sites": [["Hg", "2a", 0, 0.1674, 0], ["Cd", "2a", 0, 0.835, 0.4926], ["Cd", "4b", 0.2489, 0.3326, 0.4929], ["O", "2a", 0, 0.1661, 0.589], ["O", "2a", 0, 0.8243, 0.1002], ["O", "4b", 0.2434, 0.6626, 0.6007]], "relaxed_in": "r²SCAN", "starting_structure": "a calculated one from the Alexandria database"}, "values": {"unscreened_plasma_energy_of_free_electrons_eV": null, "polarisation_of_plasmon_and_onset": "none, as they are those of the mean ε", "lowest_plasmon_eV": null, "interband_onset_eV": null, "reflectance_percent": {"450 nm": 14, "550 nm": 15, "633 nm": 16, "650 nm": 16}, "permittivity_at_633_nm": {"ε1": 4.1, "ε2": 2.5}, "interband_ε2": {"0.5 eV": 4.6, "0.75 eV": 4.0, "1 eV": 3.5, "1.25 eV": 3.1, "1.5 eV": 2.8, "2 eV": 2.4, "3 eV": 2.2, "5 eV": 2.1}, "colour_CIELAB": {"L*": 46, "a*": 1, "b*": 2, "C*": 2}, "sunlight_absorbed_by_an_opaque_piece_percent": 83, "daylight_through_a_10_nm_film_percent": 77, "width_of_hyperbolic_range_eV": 0.0, "absorption_of_a_small_sphere_in_water_um2_per_um3": {"400 to 700 nm": 9.8, "700 to 1350 nm": 5.8}, "mean_interband_ε2_from_800_to_2500_nm": 3.5}, "ground_state": {"method": "r²SCAN", "program": "dft", "energy_above_hull_meV_per_atom": 113, "magnetic_order": "none"}, "notes_on_the_results": {"notes": ["In this method it is a semimetal, whose few free carriers depend on how the Fermi level is smeared. Their plasma energy comes out about 0.2 eV (0.2 along a, 0.2 along b and 0.1 along c), which is too rough to count as a value, and the plasmon gets none either.", "Up to 8 eV, the mean ε₂ of the transitions between bands has local peaks of 3.0 at 3.6 eV and 2.5 at 5.6 eV. It is already over 1 at 0.3 eV, the lowest energy that is looked at, so no onset is given.", "Between 0.5 and 5 eV, a small sphere of it in water absorbs with its most prominent peak at 3.76 eV, where its cross-section for each volume is 27 μm² per μm³ and ε is 1.9 + 3.3i for the polarisation that absorbs most. The sphere's plasmon needs ε₁ near −3.5 and a small ε₂.", "The remaining notes are on the crystal's structure and ground state.", "The ground state's bands, in r²SCAN, touch or overlap only slightly, and that functional can close a real gap."]}, "run_times": {"this_property": ["r²SCAN single point with independent-particle optics (16 atoms, 240 k-points, 79 empty bands): 29 min on 16 vCPUs (AMD EPYC)."]}}